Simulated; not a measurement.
{"formula": "AcFePoO6", "space_group": "P-31c", "property": "effective masses", "method": {"name": "r²SCAN+U without spin–orbit coupling or phonons, as the bare bands' conductivity masses, averaged over each edge's carriers at 300 K", "program": "The DFT code and BoltzTraP2 26.3.1"}, "notes": ["A carrier's mass is the harmonic mean over directions.", "The distance to the next band is the least at one k-point, among the states within 0.1 eV of the edge.", "The masses are averaged over magnetic domains.", "Spin–orbit coupling on its heavy atoms can change the masses markedly.", "The moments are held in their order, which a real crystal may have lost at 300 K. Another order, even of nearly the same energy, can halve or double a heavy mass.", "These masses can depend strongly on the U, and with the same U two codes differed by a quarter in one of our tests. Real carriers in such a crystal may hop as small polarons, which are left out.", "The remaining notes are on the crystal's structure and ground state.", "Nearly all the compounds of Po from which the hull is built are copies of like elements' compounds, so a missing competing phase is likelier than usual.", "In our tests on oxides, the gap in r²SCAN with a U missed measured ones by 0.5 eV on average, and was about as often too wide as too narrow.", "r²SCAN+U can choose the wrong magnetic order, or give one to a crystal that really has none."], "caution": "Some of these results are doubtful; see the notes after them.", "structure": {"cell": {"a": 5.367, "c": 10.817}, "sites": [["Fe", "2c", "1/3", "2/3", 0.25], ["Ac", "2b", 0, 0, 0], ["Po", "2d", "2/3", "1/3", 0.25], ["O", "12i", -0.0013, 0.3743, 0.6444]], "relaxed_in": "r²SCAN+U (U = 2.5 eV on Fe)", "starting_structure": "a guess, made by putting other elements into another crystal's structure, with its cell estimated from like compounds, by learned potentials and a fit to DFT's volumes"}, "values": {"electron_mass_mₑ": 0.84, "electron_masses_by_direction_mₑ": {"in the ab plane": 0.7, "along c": 1.4}, "electron_density_of_states_mass_mₑ": 0.8, "effective_density_of_conduction_states_at_300_K_per_cm3": 1.8e+19, "distance_to_the_next_conduction_band_of_its_spin_eV": 0.15, "hole_mass_mₑ": 6.4, "hole_masses_by_direction_mₑ": {"in the ab plane": 6.3, "along c": 6.5}, "hole_density_of_states_mass_mₑ": 9.0, "effective_density_of_valence_states_at_300_K_per_cm3": 6.8e+20, "distance_to_the_next_valence_band_of_its_spin_eV": 0.0}, "ground_state": {"method": "r²SCAN+U", "program": "dft", "energy_above_hull_meV_per_atom": 17, "magnetic_order": "antiferromagnetic"}, "notes_on_the_results": {"notes": ["The magnetic cell is twice as large as the crystal's primitive cell. That folds the bands, so the next band can be the same one, brought from another wavevector."], "on_the_method": {"known_error": "We have no test on magnets or on bands as narrow as its holes', whose masses depend strongly on the functional and the U, and whose real carriers often hop as small polarons."}}, "run_times": {"this_property": ["r²SCAN+U single point with band energies, 6 runs (36 atoms, 96 k-points, spin-polarised): from 79 s (bands at 36 k-points) to 4.8 min (bands at 235 k-points) on 16 vCPUs, summing to 20 min.", "BoltzTraP2, band interpolation and Boltzmann transport (36 atoms, 14 bands, 489 irreducible k-points): 4 s on 4 vCPUs (Intel Xeon).", "Together these used 5.5 vCPU-hours."]}}